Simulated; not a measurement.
{"formula": "RaCe2VO5", "space_group": "Immm", "property": "electric field gradients and quadrupole couplings", "method": {"name": "r²SCAN+U (U = 1 eV on Ce and 1 eV on V)", "program": "dft", "known_error": "In our tests on 74 crystals, none a known magnet or with a U, 83 quadrupole couplings lay typically 10% from the measured ones, but small ones can be far off, and in four salts with nearly degenerate d orbitals Fe's Mössbauer splittings were mostly 1.6 to 3 times too large."}, "notes": ["The gradients are for atoms at rest. Vzz is the tensor's principal value of largest size. A coupling is the size of eQVzz/h, for the isotope's tabulated quadrupole moment Q (Stone, IAEA, INDC(NDS)-0833, 2021). A site's number counts its element's sites in the structure's order.", "Spin–orbit coupling is left out, which can move the gradients at and beside Ce. In our tests it moved some heavy elements' by next to nothing, and Bi's in Bi₂Se₃ by over half.", "We haven't compared a gradient at Ra with measurement, so the known error doesn't cover it.", "The gradients are those of the magnetic state, whose order, uneven filling of the orbitals or slight distortion can give a site a gradient or an asymmetry that the structure's symmetry forbids. Where it makes a site's atoms differ, the largest is given. An NQR line leaves out the hyperfine field of that order, which would split it.", "The remaining notes are on the crystal's structure and ground state.", "Nearly all the compounds of Ra from which the hull is built are copies of like elements' compounds, so a missing competing phase is likelier than usual.", "In our tests on oxides, the gap in r²SCAN with a U missed measured ones by 0.5 eV on average, and was about as often too wide as too narrow.", "r²SCAN+U can choose the wrong magnetic order, or give one to a crystal that really has none."], "caution": "The crystal's structure or ground state is in some doubt; see the notes after the results.", "values": {"sites": {"Ra": {"Vzz_1e21_V_per_m2": 28.5, "asymmetry": 0.66}, "Ce": {"Vzz_1e21_V_per_m2": null}, "V": {"Vzz_1e21_V_per_m2": -7.02, "asymmetry": 0.02, "Vzz_axis": "along a (towards a neighbouring O)", "isotope": "51V", "quadrupole_coupling_size_MHz": 8.82, "highest_NQR_line_MHz": 1.89}, "O1": {"Vzz_1e21_V_per_m2": 1.75, "asymmetry": 0.39, "isotope": "17O", "quadrupole_coupling_size_MHz": 1.08, "highest_NQR_line_MHz": 0.316}, "O2": {"Vzz_1e21_V_per_m2": -1.04, "asymmetry": 0.57, "isotope": "17O", "quadrupole_coupling_size_MHz": 0.641, "highest_NQR_line_MHz": 0.182}}}, "structure": {"cell": {"a": 3.994, "b": 6.021, "c": 11.66}, "sites": [["Ra", "2a", 0, 0, 0], ["Ce", "4j", 0.5, 0, 0.2955], ["V", "2c", 0.5, 0.5, 0], ["O", "2d", 0.5, 0, 0.5], ["O", "8l", 0, 0.2353, 0.356]], "relaxed_in": "r²SCAN+U (U = 1 eV on Ce and 1 eV on V)", "starting_structure": "a guess, made by putting other elements into another crystal's structure, with its cell estimated from like compounds, by learned potentials and a fit to DFT's volumes"}, "ground_state": {"method": "r²SCAN+U", "program": "dft", "energy_above_hull_meV_per_atom": 9, "magnetic_order": "antiferromagnetic"}, "notes_on_the_results": {"notes": ["In 10²¹ V/m², Vzz comes out as −13.1 (asymmetry 0.16) at Ce. That isn't given as a value, since the f shell may be partly filled, and this calculation can't be relied on for which of its orbitals are filled.", "By Löwdin's projections, V's d orbitals hold 3.58 electrons, and dxy + dx²−y² − (dxz + dyz)/2 − dz² is −0.09, with z along the axis of Vzz. These counts move charge from anions to cations, so they compare only between sites with like neighbours, and to about 0.03 electron. A positive imbalance makes Vzz more positive, but uneven p orbitals, which aren't counted, often outweigh it.", "The remaining notes are on the crystal's structure and ground state.", "The lowest calculated mixture of competing phases rests on the fitted energy of V, with which that metal's compounds are usually off by 0.1 eV for each of its atoms, and seldom by over 0.3. Alloys and other metal-rich compounds of V are left out in r²SCAN+U, and one of them might lower the mixture.", "The electrons with a U may settle in several states, and this is the lowest that a search found in this cell."]}, "run_times": {"this_property": ["r²SCAN+U single point with electric field gradients (18 atoms, 144 k-points, spin-polarised): 58 s on 16 vCPUs (Intel Xeon).", "r²SCAN+U single point (18 atoms, 144 k-points, spin-polarised): 1.8 min on 16 vCPUs (Intel Xeon).", "Together these used 45 vCPU-minutes."]}}